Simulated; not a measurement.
{"pair": "Ba–Os", "atomic_numbers": [56, 76], "series": ["Short-range repulsion between Ba and another atom", "Short-range repulsion between Os and another atom"], "about": "The energy of two neutral atoms as they're pushed together, over that of the separate atoms in the same method. It sets how an ion scatters and slows in plasma etching, sputtering and implantation. Each value is that of the lowest electronic state found with the nuclei at rest. A real collision can be too fast to stay in that state, and can eject electrons, and in a solid the neighbours change the last few eV.", "method": "All-electron calculations in PySCF, spin-unrestricted, with scalar relativity (spin-free X2C), Gaussian nuclei, density fitting and no spin–orbit coupling. The basis is Dyall's uncontracted all-electron triple-zeta one, to which we added even-tempered diffuse functions, and d and f functions in its gaps. It has no counterpoise correction. Of the functionals, r²SCAN is the main one, and only ωB97M-V has a term for dispersion.", "search": "At each distance r²SCAN searched the spins and the numbers of filled σ, π, δ and φ orbitals, in the like double-zeta basis, with real orbitals and the symmetry C2v. It moved one electron at a time, tried the neighbouring distances' configurations and orbitals, and tried opposite spins on the two atoms. The other methods ranked up to twelve of its configurations within 2 eV of its lowest, in that basis. Its own lowest few and each of theirs were then run in the triple-zeta basis, where each method gives its lowest. They all start from r²SCAN's orbitals, so they can miss a state that it puts higher or lacks, as where Hartree–Fock would part the two spins further, or slide into another of the same symmetry. No solution's stability was tested, so one may be a saddle point, and too high. For each free atom, up to eight within 2 eV were run in every method. A d-block atom was also run from every high-spin filling of its s and d orbitals, and of their hybrids. Under about 100 eV, Hartree–Fock then made a like search of its own for the pair, and gives the lower of its two results. MP2 and CCSD(T) weren't run on that search's states.", "correlated_methods": "CCSD(T) is unrestricted MP2 in the triple-zeta basis, plus the difference between CCSD(T) and MP2 in the double-zeta one, without its highest empty orbitals. For the pair it's the lowest over the configurations that are lowest in r²SCAN, ωB97M-V or MP2. A run with an amplitude over 0.6 has broken down, and isn't counted, for the pair or for an atom. CCSD(T) also needs the same Hartree–Fock determinant in both bases. So under 100 eV it isn't given where a jump in the difference between their MP2 correlation energies suggests otherwise, as at about 0.2% of points. MP2 and CCSD(T) correlate the outer 18 of the 132 electrons, and are given only at distances where a gap still lies between those and the rest. In MP2 tests of four heavy pairs that freeze shallow shells, that raised the repulsion by up to 4% at 20 to 110 eV, and by up to 16% at a few eV.", "formulas": "ZBL, Kr–C and Molière aren't calculations of this pair. They're the general screened Coulomb formulas that simulators of sputtering and implantation use, with the last two on Firsov's screening length, as in SDTrimSP's manual (Mutzke et al., report IPP 2019-02).", "numerical_checks": "A sample of 89 pairs was searched again, about twice as widely. Atoms with open d shells are the hardest to search, and there is one such atom in 39 of those pairs, and two in 14. Of the sample's 1845 distances, the second search was over 0.05 eV lower at 5 (at worst by 0.08 eV, for Mg–La at 2.2 Å, or 4% of its energy of 2.11 eV), and the first at 4 (at worst by 0.12 eV, for Br–Zr at 2 Å, or 7.1% of its energy of -1.67 eV). At 24 test geometries of 12 pairs, a much finer grid, exact integrals on the same density, and dropping fewer nearly dependent functions each moved r²SCAN's repulsion by at most 0.004 eV, and at most 0.7%.", "lab_check": "This sort of pair hasn't been checked against measurements, which we have only for pairs of noble gases. Pairs of noble gases missed our check against 26 curves of 14 pairs, which were fitted to the scattering of fast beams between 1954 and 1974, and mostly come from one review (Leonas, Sov. Phys. Usp. 15, 266 (1973)). At the middles of those curves, from 0.4 to 78 eV, r²SCAN's closest approach is off by a mean 5.4% (the mark was 5%, the signed mean is +3.7% and the worst 13%), CCSD(T)'s by 5.4% and the ZBL formula's by 9.7%. In its changes between pairs, of a mean 0.61 Å, r²SCAN is off by 21% (the mark was a third), with the right sign in 219 of the 222 over 0.1 Å.", "doubts": ["All the methods lack spin–orbit coupling, which is strong in Os. In rough tests of six pairs with W, Pt, Pb or Bi (smeared r²SCAN without spin, in the double-zeta basis), it raised the repulsion by 8 to 48% at 2 to 5 eV, and moved it by up to 5% near 35 eV, and by at most 0.6% over 200 eV. So the last few eV are probably too low, and the free atom's spin needn't be the real one's.", "Some of these results are doubtful; see the notes after them."], "free_atoms_in_r²SCAN": {"Ba": {"spin": 0, "highest_filled_level_eV": -3.21}, "Os": {"spin": 4, "highest_filled_level_eV": -5.02}}, "energies_eV": [{"distance_Å": 0.4, "r²SCAN": 8875.8, "LDA": 8855.1, "PBE0": 8871.3, "ωB97M-V": 8876.1, "Hartree–Fock": 8886.5, "ZBL": 10014.4, "Kr–C": 8636.1, "Molière": 10521.8}, {"distance_Å": 0.45, "r²SCAN": 6171.2, "LDA": 6154.5, "PBE0": 6168.6, "ωB97M-V": 6172.8, "Hartree–Fock": 6183.1, "MP2": 6178.3, "CCSD(T)": 6179.4, "ZBL": 7042.2, "Kr–C": 5990.7, "Molière": 7579.5}, {"distance_Å": 0.5, "r²SCAN": 4445.0, "LDA": 4430.7, "PBE0": 4443.7, "ωB97M-V": 4447.5, "Hartree–Fock": 4459.7, "MP2": 4454.4, "CCSD(T)": 4455.5, "ZBL": 5066.3, "Kr–C": 4250.8, "Molière": 5541.5}, {"distance_Å": 0.6, "r²SCAN": 2457.1, "LDA": 2445.1, "PBE0": 2457.1, "ωB97M-V": 2460.4, "Hartree–Fock": 2476.1, "MP2": 2469.4, "CCSD(T)": 2470.5, "ZBL": 2764.3, "Kr–C": 2257.3, "Molière": 3057.4}, {"distance_Å": 0.7, "r²SCAN": 1411.4, "LDA": 1401.7, "PBE0": 1412.5, "ωB97M-V": 1415.0, "Hartree–Fock": 1431.6, "MP2": 1421.9, "CCSD(T)": 1424.3, "ZBL": 1590.3, "Kr–C": 1264.0, "Molière": 1738.0}, {"distance_Å": 0.8, "r²SCAN": 840.0, "LDA": 832.1, "PBE0": 841.1, "ωB97M-V": 843.1, "Hartree–Fock": 856.8, "MP2": 847.7, "CCSD(T)": 850.2, "ZBL": 951.9, "Kr–C": 734.7, "Molière": 1009.1}, {"distance_Å": 0.9, "r²SCAN": 518.8, "LDA": 512.1, "PBE0": 519.7, "ωB97M-V": 521.4, "Hartree–Fock": 533.4, "MP2": 525.2, "CCSD(T)": 527.2, "ZBL": 588.3, "Kr–C": 438.5, "Molière": 595.2}, {"distance_Å": 1.0, "r²SCAN": 323.9, "LDA": 318.1, "PBE0": 324.9, "ωB97M-V": 326.4, "Hartree–Fock": 337.5, "MP2": 329.1, "CCSD(T)": 331.0, "ZBL": 373.5, "Kr–C": 266.9, "Molière": 355.5}, {"distance_Å": 1.1, "r²SCAN": 202.4, "LDA": 197.7, "PBE0": 203.2, "ωB97M-V": 204.5, "Hartree–Fock": 214.3, "MP2": 205.7, "CCSD(T)": 207.8, "ZBL": 242.9, "Kr–C": 164.8, "Molière": 214.5}, {"distance_Å": 1.2, "r²SCAN": 126.3, "LDA": 122.4, "PBE0": 127.0, "ωB97M-V": 128.1, "Hartree–Fock": 136.3, "MP2": 128.6, "CCSD(T)": 130.5, "ZBL": 161.3, "Kr–C": 102.8, "Molière": 130.5}, {"distance_Å": 1.3, "r²SCAN": 78.37, "LDA": 75.17, "PBE0": 78.99, "ωB97M-V": 79.96, "Hartree–Fock": 87.06, "MP2": 79.9, "CCSD(T)": 81.68, "ZBL": 109.3, "Kr–C": 64.76, "Molière": 79.94}, {"distance_Å": 1.4, "r²SCAN": 48.01, "LDA": 45.27, "PBE0": 48.56, "ωB97M-V": 49.47, "Hartree–Fock": 55.81, "MP2": 48.9, "CCSD(T)": 50.65, "ZBL": 75.3, "Kr–C": 41.06, "Molière": 49.26}, {"distance_Å": 1.5, "r²SCAN": 28.62, "LDA": 26.2, "PBE0": 29.13, "ωB97M-V": 30.0, "Hartree–Fock": 35.81, "MP2": 29.02, "CCSD(T)": 30.76, "ZBL": 52.73, "Kr–C": 26.18, "Molière": 30.51}, {"distance_Å": 1.6, "r²SCAN": 16.24, "LDA": 14.05, "PBE0": 16.71, "ωB97M-V": 17.55, "Hartree–Fock": 23.0, "MP2": 16.24, "CCSD(T)": 18.01, "ZBL": 37.44, "Kr–C": 16.78, "Molière": 18.98}, {"distance_Å": 1.8, "r²SCAN": 3.63, "LDA": 1.76, "PBE0": 4.064, "ωB97M-V": 4.851, "Hartree–Fock": 9.491, "MP2": 3.105, "CCSD(T)": 4.893, "ZBL": 19.57, "Kr–C": 6.971, "Molière": 7.433}, {"distance_Å": 2.0, "r²SCAN": -1.154, "LDA": -2.417, "PBE0": -0.589, "ωB97M-V": 0.221, "Hartree–Fock": 4.028, "MP2": -1.427, "CCSD(T)": 0.181, "ZBL": 10.62, "Kr–C": 2.934, "Molière": 2.946}, {"distance_Å": 2.2, "r²SCAN": -2.698, "LDA": -3.822, "PBE0": -2.093, "ωB97M-V": -1.278, "Hartree–Fock": 2.194, "MP2": -1.966, "CCSD(T)": -1.48, "ZBL": 5.934, "Kr–C": 1.247, "Molière": 1.18}], "closest_approach": {"about": "The turning point of a head-on collision with that energy in the centre-of-mass frame, by interpolating each method's energies.", "values": [{"energy_eV": 1, "distance_Å": {"r²SCAN": 1.884, "LDA": 1.825, "PBE0": 1.905, "ωB97M-V": 1.946, "MP2": 1.86, "CCSD(T)": 1.946, "ZBL": 2.852, "Kr–C": 2.252, "Molière": 2.236}, "formulas'_errors_in_%_of_r²SCAN's_distance": {"ZBL": 51.4, "Kr–C": 19.5, "Molière": 18.7}, "of_the_methods_but_Hartree–Fock": {"spread_in_%_of_r²SCAN's_distance": 6.5, "against_ZBL": "all stop the atoms closer together"}}, {"energy_eV": 3, "distance_Å": {"r²SCAN": 1.818, "LDA": 1.766, "PBE0": 1.831, "ωB97M-V": 1.857, "Hartree–Fock": 2.088, "MP2": 1.803, "CCSD(T)": 1.858, "ZBL": 2.444, "Kr–C": 1.995, "Molière": 1.996}, "formulas'_errors_in_%_of_r²SCAN's_distance": {"ZBL": 34.4, "Kr–C": 9.7, "Molière": 9.8}, "of_the_methods_but_Hartree–Fock": {"spread_in_%_of_r²SCAN's_distance": 5.1, "against_ZBL": "all stop the atoms closer together"}}, {"energy_eV": 10, "distance_Å": {"r²SCAN": 1.676, "LDA": 1.647, "PBE0": 1.682, "ωB97M-V": 1.694, "Hartree–Fock": 1.788, "MP2": 1.671, "CCSD(T)": 1.697, "ZBL": 2.02, "Kr–C": 1.717, "Molière": 1.736}, "formulas'_errors_in_%_of_r²SCAN's_distance": {"ZBL": 20.6, "Kr–C": 2.5, "Molière": 3.6}, "of_the_methods_but_Hartree–Fock": {"spread_in_%_of_r²SCAN's_distance": 3.0, "against_ZBL": "all stop the atoms closer together"}}, {"energy_eV": 30, "distance_Å": {"r²SCAN": 1.491, "LDA": 1.476, "PBE0": 1.494, "ωB97M-V": 1.5, "Hartree–Fock": 1.54, "MP2": 1.494, "CCSD(T)": 1.505, "ZBL": 1.667, "Kr–C": 1.47, "Molière": 1.504}, "formulas'_errors_in_%_of_r²SCAN's_distance": {"ZBL": 11.8, "Kr–C": -1.4, "Molière": 0.8}, "of_the_methods_but_Hartree–Fock": {"spread_in_%_of_r²SCAN's_distance": 1.9, "against_ZBL": "all stop the atoms closer together"}}, {"energy_eV": 100, "distance_Å": {"r²SCAN": 1.249, "LDA": 1.242, "PBE0": 1.251, "ωB97M-V": 1.253, "Hartree–Fock": 1.269, "MP2": 1.253, "CCSD(T)": 1.257, "ZBL": 1.323, "Kr–C": 1.206, "Molière": 1.254}, "formulas'_errors_in_%_of_r²SCAN's_distance": {"ZBL": 5.9, "Kr–C": -3.5, "Molière": 0.4}, "of_the_methods_but_Hartree–Fock": {"spread_in_%_of_r²SCAN's_distance": 1.2, "against_ZBL": "all stop the atoms closer together"}}, {"energy_eV": 300, "distance_Å": {"r²SCAN": 1.016, "LDA": 1.012, "PBE0": 1.017, "ωB97M-V": 1.018, "Hartree–Fock": 1.026, "MP2": 1.02, "CCSD(T)": 1.021, "ZBL": 1.05, "Kr–C": 0.976, "Molière": 1.033}, "formulas'_errors_in_%_of_r²SCAN's_distance": {"ZBL": 3.3, "Kr–C": -4.0, "Molière": 1.7}, "of_the_methods_but_Hartree–Fock": {"spread_in_%_of_r²SCAN's_distance": 0.9, "against_ZBL": "all stop the atoms closer together"}}, {"energy_eV": 1000, "distance_Å": {"r²SCAN": 0.766, "LDA": 0.764, "PBE0": 0.766, "ωB97M-V": 0.766, "Hartree–Fock": 0.769, "MP2": 0.767, "CCSD(T)": 0.768, "ZBL": 0.79, "Kr–C": 0.742, "Molière": 0.802}, "formulas'_errors_in_%_of_r²SCAN's_distance": {"ZBL": 3.2, "Kr–C": -3.0, "Molière": 4.7}, "of_the_methods_but_Hartree–Fock": {"spread_in_%_of_r²SCAN's_distance": 0.5, "against_ZBL": "all stop the atoms closer together"}}, {"energy_eV": 3000, "distance_Å": {"r²SCAN": 0.565, "LDA": 0.564, "PBE0": 0.565, "ωB97M-V": 0.565, "Hartree–Fock": 0.566, "MP2": 0.566, "CCSD(T)": 0.566, "ZBL": 0.586, "Kr–C": 0.554, "Molière": 0.603}, "formulas'_errors_in_%_of_r²SCAN's_distance": {"ZBL": 3.7, "Kr–C": -2.0, "Molière": 6.7}, "of_the_methods_but_Hartree–Fock": {"spread_in_%_of_r²SCAN's_distance": 0.3, "against_ZBL": "all stop the atoms closer together"}}]}, "momentum_transfer_cross_section": {"about": "The classical scattering integral of 1 − cos θ over the impact area, at that energy in the centre-of-mass frame, by our own quadrature. A calculated curve counts only where it's positive, so the pair's attraction is left out. The nuclear stopping is the energy that the moving atom loses to one at rest, integrated over the impact area, and so is that area times half its loss in a head-on collision. It's for the elements' mean masses, and leaves out electronic stopping.", "values": [{"energy_eV": 100, "area_Å²": {"r²SCAN": 5.52, "LDA": 5.45, "PBE0": 5.53, "ωB97M-V": 5.55, "MP2": 5.56, "CCSD(T)": 5.59, "ZBL": 6.3, "Kr–C": 5.14, "Molière": 5.49}, "formulas'_errors_in_%_of_r²SCAN's_area": {"ZBL": 14.1, "Kr–C": -6.9, "Molière": -0.5}, "nuclear_stopping": {"Ba on Os": {"energy_in_the_laboratory_eV": 172, "eV_Å²": {"r²SCAN": 463.0, "ZBL": 528.0}}, "Os on Ba": {"energy_in_the_laboratory_eV": 239, "eV_Å²": {"r²SCAN": 641.0, "ZBL": 732.0}}}}, {"energy_eV": 300, "area_Å²": {"r²SCAN": 3.76, "LDA": 3.73, "PBE0": 3.76, "ωB97M-V": 3.77, "MP2": 3.78, "CCSD(T)": 3.79, "ZBL": 4.03, "Kr–C": 3.45, "Molière": 3.81}, "formulas'_errors_in_%_of_r²SCAN's_area": {"ZBL": 7.3, "Kr–C": -8.3, "Molière": 1.4}, "nuclear_stopping": {"Ba on Os": {"energy_in_the_laboratory_eV": 517, "eV_Å²": {"r²SCAN": 945.0, "ZBL": 1010.0}}, "Os on Ba": {"energy_in_the_laboratory_eV": 716, "eV_Å²": {"r²SCAN": 1310.0, "ZBL": 1400.0}}}}, {"energy_eV": 1000, "area_Å²": {"r²SCAN": 2.22, "LDA": 2.21, "PBE0": 2.22, "ωB97M-V": 2.22, "MP2": 2.23, "CCSD(T)": 2.23, "ZBL": 2.34, "Kr–C": 2.06, "Molière": 2.37}, "formulas'_errors_in_%_of_r²SCAN's_area": {"ZBL": 5.5, "Kr–C": -7.2, "Molière": 6.8}, "nuclear_stopping": {"Ba on Os": {"energy_in_the_laboratory_eV": 1722, "eV_Å²": {"r²SCAN": 1860.0, "ZBL": 1960.0}}, "Os on Ba": {"energy_in_the_laboratory_eV": 2385, "eV_Å²": {"r²SCAN": 2580.0, "ZBL": 2720.0}}}}, {"energy_eV": 3000, "area_Å²": {"r²SCAN": 1.25, "LDA": 1.25, "PBE0": 1.25, "ωB97M-V": 1.25, "MP2": 1.26, "CCSD(T)": 1.26, "ZBL": 1.33, "Kr–C": 1.19, "Molière": 1.4}, "formulas'_errors_in_%_of_r²SCAN's_area": {"ZBL": 6.4, "Kr–C": -5.2, "Molière": 12.1}, "nuclear_stopping": {"Ba on Os": {"energy_in_the_laboratory_eV": 5166, "eV_Å²": {"r²SCAN": 3150.0, "ZBL": 3350.0}}, "Os on Ba": {"energy_in_the_laboratory_eV": 7156, "eV_Å²": {"r²SCAN": 4360.0, "ZBL": 4640.0}}}}]}, "electronic_states": {"about": "In r²SCAN. The screening is the energy as a share of the bare nuclei's repulsion. The spin is the excess of electrons with one spin over those with the other, or 2S. Where S² is well over S(S + 1), the determinant mixes several spin states, and its spin needn't be the true ground state's. Other methods' spins are given where their lowest configuration's differs. A dipole is positive if the second atom's end is. The next configuration's energy is over the lowest's, and is given only where one that was run lies within 1 eV. It has to differ in its numbers of σ, π, δ or φ electrons, or of doubly filled orbitals.", "values": [{"distance_Å": 0.4, "screening": 0.0579, "electrons": "46 σ, 54 π, 24 δ, 8 φ", "spin": 2, "S²": 2.01, "highest_filled_level_eV": -4.27, "dipole_D": -3.67, "starts_tried": 14}, {"distance_Å": 0.45, "screening": 0.0453, "electrons": "46 σ, 54 π, 24 δ, 8 φ", "spin": 2, "S²": 2.0, "highest_filled_level_eV": -3.48, "dipole_D": -4.93, "next_configuration_eV": 0.88, "starts_tried": 16}, {"distance_Å": 0.5, "screening": 0.0363, "electrons": "46 σ, 53 π, 25 δ, 8 φ", "spin": 2, "S²": 2.01, "highest_filled_level_eV": -3.01, "dipole_D": -2.57, "starts_tried": 23}, {"distance_Å": 0.6, "screening": 0.0241, "electrons": "46 σ, 53 π, 25 δ, 8 φ", "spin": 2, "S²": 2.02, "highest_filled_level_eV": -3.08, "dipole_D": -3.3, "starts_tried": 27}, {"distance_Å": 0.7, "screening": 0.0161, "electrons": "46 σ, 56 π, 25 δ, 5 φ", "spin": 2, "S²": 2.01, "highest_filled_level_eV": -3.95, "dipole_D": -4.57, "starts_tried": 26}, {"distance_Å": 0.8, "screening": 0.011, "electrons": "46 σ, 56 π, 26 δ, 4 φ", "spin": 0, "S²": 1.01, "highest_filled_level_eV": -2.06, "dipole_D": -2.79, "spin_in_other_methods": {"LDA": 2, "PBE0": 2, "ωB97M-V": 2, "Hartree–Fock": 2, "MP2": 2, "CCSD(T)": 2}, "next_configuration_eV": 0.44, "starts_tried": 22}, {"distance_Å": 0.9, "screening": 0.00762, "electrons": "48 σ, 56 π, 24 δ, 4 φ", "spin": 2, "S²": 2.0, "highest_filled_level_eV": -2.37, "dipole_D": 3.06, "next_configuration_eV": 0.69, "starts_tried": 15}, {"distance_Å": 1.0, "screening": 0.00529, "electrons": "48 σ, 56 π, 24 δ, 4 φ", "spin": 0, "S²": 0.12, "highest_filled_level_eV": -2.69, "dipole_D": -0.72, "spin_in_other_methods": {"Hartree–Fock": 2}, "next_configuration_eV": 0.67, "starts_tried": 10}, {"distance_Å": 1.1, "screening": 0.00363, "electrons": "48 σ, 56 π, 24 δ, 4 φ", "spin": 0, "S²": 0.0, "highest_filled_level_eV": -3.77, "dipole_D": -0.96, "starts_tried": 7}, {"distance_Å": 1.2, "screening": 0.00247, "electrons": "48 σ, 56 π, 24 δ, 4 φ", "spin": 0, "S²": 0.0, "highest_filled_level_eV": -5.46, "dipole_D": -0.78, "starts_tried": 5}, {"distance_Å": 1.3, "screening": 0.00166, "electrons": "48 σ, 56 π, 24 δ, 4 φ", "spin": 0, "S²": 0.0, "highest_filled_level_eV": -5.44, "dipole_D": -0.64, "starts_tried": 5}, {"distance_Å": 1.4, "screening": 0.0011, "electrons": "48 σ, 56 π, 24 δ, 4 φ", "spin": 0, "S²": 0.0, "highest_filled_level_eV": -5.21, "dipole_D": -0.65, "starts_tried": 10}, {"distance_Å": 1.5, "screening": 0.000701, "electrons": "48 σ, 56 π, 24 δ, 4 φ", "spin": 0, "S²": 0.0, "highest_filled_level_eV": -4.57, "dipole_D": -0.84, "starts_tried": 11}, {"distance_Å": 1.6, "screening": 0.000424, "electrons": "48 σ, 56 π, 24 δ, 4 φ", "spin": 0, "S²": 0.0, "highest_filled_level_eV": -3.95, "dipole_D": -1.22, "starts_tried": 15}, {"distance_Å": 1.8, "screening": 0.000107, "electrons": "48 σ, 56 π, 24 δ, 4 φ", "spin": 0, "S²": 0.0, "highest_filled_level_eV": -3.1, "dipole_D": -2.34, "spin_in_other_methods": {"Hartree–Fock": 2}, "next_configuration_eV": 0.5, "starts_tried": 17}, {"distance_Å": 2.0, "screening": -3.77e-05, "electrons": "49 σ, 56 π, 23 δ, 4 φ", "spin": 2, "S²": 2.03, "highest_filled_level_eV": -3.55, "dipole_D": -6.08, "spin_in_other_methods": {"MP2": 0}, "next_configuration_eV": 0.56, "starts_tried": 17}, {"distance_Å": 2.2, "screening": -9.69e-05, "electrons": "49 σ, 56 π, 23 δ, 4 φ", "spin": 2, "S²": 2.05, "highest_filled_level_eV": -3.37, "dipole_D": -6.83, "next_configuration_eV": 0.63, "starts_tried": 18}]}, "convergence_with_the_basis": [{"distance_Å": 0.6, "r²SCAN_eV": {"double_zeta": 2504.5, "triple_zeta": 2457.1, "quadruple_zeta": 2441.3}, "triple_over_quadruple_in_%": 0.6}, {"distance_Å": 1.0, "r²SCAN_eV": {"double_zeta": 332.2, "triple_zeta": 323.9, "quadruple_zeta": 321.0}, "triple_over_quadruple_in_%": 0.9}, {"distance_Å": 1.5, "r²SCAN_eV": {"double_zeta": 29.73, "triple_zeta": 28.62, "quadruple_zeta": 28.21}, "triple_over_quadruple_in_%": 1.5}, {"distance_Å": 1.8, "r²SCAN_eV": {"double_zeta": 4.147, "triple_zeta": 3.63, "quadruple_zeta": 3.471}, "triple_over_quadruple_in_%": 4.6}], "against_VASP": {"about": "How close VASP's PAW files can come. These are other runs than those above: r²SCAN without spin and with Fermi smearing of 0.3 eV, for the pair and its atoms, so that both codes treat spin and occupations alike. The values are free energies. VASP had its PBE-made files, a cubic box of 11 Å and the stated cutoff. Its error is against PySCF with all electrons, and includes those of its frozen cores, its overlapping spheres, its cutoff and its box, and that of PySCF's basis. The box's reached 3.5% in tests with Cs, at 3 eV. VASP's error is given as a percentage only where the all-electron repulsion is over 3 eV. A null is a run that didn't converge or finish, as VASP's may not where its spheres overlap far.", "values": [{"distance_Å": 1.1, "all_electrons_eV": 200.8, "VASP_eV": {"Ba_sv and Os at 400 eV": 164.4, "Ba_sv and Os_pv at 400 eV": 219.0, "Ba_sv_GW and Os_sv_GW at 900 eV": 197.7}, "error_in_%": {"Ba_sv and Os at 400 eV": -18.2, "Ba_sv and Os_pv at 400 eV": 9.0, "Ba_sv_GW and Os_sv_GW at 900 eV": -1.6}}, {"distance_Å": 1.2, "all_electrons_eV": 124.7, "VASP_eV": {"Ba_sv and Os at 400 eV": 117.1, "Ba_sv and Os_pv at 400 eV": 151.6, "Ba_sv_GW and Os_sv_GW at 900 eV": 126.4}, "error_in_%": {"Ba_sv and Os at 400 eV": -6.1, "Ba_sv and Os_pv at 400 eV": 21.6, "Ba_sv_GW and Os_sv_GW at 900 eV": 1.4}}, {"distance_Å": 1.3, "all_electrons_eV": 76.84, "VASP_eV": {"Ba_sv and Os at 400 eV": 82.46, "Ba_sv and Os_pv at 400 eV": 102.8, "Ba_sv_GW and Os_sv_GW at 900 eV": 79.04}, "error_in_%": {"Ba_sv and Os at 400 eV": 7.3, "Ba_sv and Os_pv at 400 eV": 33.8, "Ba_sv_GW and Os_sv_GW at 900 eV": 2.9}}, {"distance_Å": 1.4, "all_electrons_eV": 46.47, "VASP_eV": {"Ba_sv and Os at 400 eV": 56.3, "Ba_sv and Os_pv at 400 eV": 67.38, "Ba_sv_GW and Os_sv_GW at 900 eV": 47.97}, "error_in_%": {"Ba_sv and Os at 400 eV": 21.2, "Ba_sv and Os_pv at 400 eV": 45.0, "Ba_sv_GW and Os_sv_GW at 900 eV": 3.2}}, {"distance_Å": 1.5, "all_electrons_eV": 27.08, "VASP_eV": {"Ba_sv and Os at 400 eV": 36.67, "Ba_sv and Os_pv at 400 eV": 42.2, "Ba_sv_GW and Os_sv_GW at 900 eV": 27.85}, "error_in_%": {"Ba_sv and Os at 400 eV": 35.4, "Ba_sv and Os_pv at 400 eV": 55.8, "Ba_sv_GW and Os_sv_GW at 900 eV": 2.9}}, {"distance_Å": 1.6, "all_electrons_eV": 14.67, "VASP_eV": {"Ba_sv and Os at 400 eV": 22.47, "Ba_sv and Os_pv at 400 eV": 24.92, "Ba_sv_GW and Os_sv_GW at 900 eV": 15.0}, "error_in_%": {"Ba_sv and Os at 400 eV": 53.2, "Ba_sv and Os_pv at 400 eV": 69.9, "Ba_sv_GW and Os_sv_GW at 900 eV": 2.3}}, {"distance_Å": 1.8, "all_electrons_eV": 1.887, "VASP_eV": {"Ba_sv and Os at 400 eV": 6.048, "Ba_sv and Os_pv at 400 eV": 6.295, "Ba_sv_GW and Os_sv_GW at 900 eV": 1.944}}, {"distance_Å": 2.0, "all_electrons_eV": -2.77, "VASP_eV": {"Ba_sv and Os at 400 eV": -0.729, "Ba_sv and Os_pv at 400 eV": -0.761, "Ba_sv_GW and Os_sv_GW at 900 eV": -2.738}}, {"distance_Å": 2.2, "all_electrons_eV": -4.161, "VASP_eV": {"Ba_sv and Os at 400 eV": -3.15, "Ba_sv and Os_pv at 400 eV": -3.162, "Ba_sv_GW and Os_sv_GW at 900 eV": -4.129}}, {"distance_Å": 2.4, "all_electrons_eV": -4.447, "VASP_eV": {"Ba_sv and Os at 400 eV": -3.938, "Ba_sv and Os_pv at 400 eV": -3.931, "Ba_sv_GW and Os_sv_GW at 900 eV": -4.412}}]}, "notes_on_the_results": {"doubts": ["At 1 Å a coupled-cluster amplitude is over 0.25, so one determinant describes the pair poorly, and MP2 and CCSD(T) are less sure there.", "At 1.8, 2 Å MP2 is over 1.5 eV and over 10% from CCSD(T), so its second order isn't enough there."]}, "run_times": ["a free atom's levels in PySCF, in r²SCAN and then Hartree–Fock, to choose its frozen core, 2 runs (1 atoms): 6 to 20 s each on 16 vCPUs (AMD EPYC).", "all-electron runs of a free atom in PySCF: a search of its configurations in r²SCAN, and then LDA, PBE0, ωB97M-V, Hartree–Fock, MP2 and CCSD(T), 2 runs (1 atoms): 113 to 340 s each on 16 vCPUs (AMD EPYC, Intel Xeon).", "all-electron runs of the pair at each distance in PySCF: a search of its configurations in r²SCAN, and then LDA, PBE0, ωB97M-V, Hartree–Fock, MP2 and CCSD(T) (2 atoms): 8,660 s on 32 vCPUs (AMD EPYC).", "a search of the pair's configurations, in all-electron Hartree–Fock in PySCF (2 atoms): 6,740 s on 32 vCPUs (AMD EPYC).", "all-electron runs of a free atom in PySCF, from each high-spin filling of its s and d orbitals: r²SCAN, LDA, PBE0, ωB97M-V, Hartree–Fock, MP2 and CCSD(T) (1 atoms): 631 s on 16 vCPUs (AMD EPYC).", "all-electron r²SCAN single points without spin in PySCF, of the pair and its atoms (2 atoms): 483 s on 16 vCPUs (AMD EPYC)."]}